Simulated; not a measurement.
{"formula": "CdSc2S4", "space_group": "Fd-3m", "property": "the gap and the moments in a hybrid functional", "method": {"name": "a hybrid functional, starting from the crystal as relaxed in r²SCAN", "program": "dft", "settings": {"hybrid": "PBE0"}, "run_in": "PBE0", "as_run": ["The DFT code calculated the crystal as relaxed in r²SCAN, with no atom moved, in PBE0, which has 25% exact exchange at every range, with the rest of exchange and correlation from PBE."], "in_general": "Bands and any moments are made self-consistent in the hybrid from the ground state's magnetic order, with atoms held and without spin–orbit coupling. The less a crystal screens, the more exact exchange it needs. In our tests against 125 nonmagnetic solids' measured gaps, HSE06 was mostly nearer where PBE0 gave under 5 eV, which averaged 0.5 too wide. PBE0 was nearer above. Beyond 6.5 eV both fell short. The DFT code gives the levels and the moments, and our own scripts find the band edges among them."}, "notes": ["The DFT code calculated the crystal as relaxed in r²SCAN, with no atom moved, in PBE0, which has 25% exact exchange at every range, with the rest of exchange and correlation from PBE."], "values": {"band_gap_by_PBE0_in_eV": 2.65}, "structure": {"origin_choice": 2, "cell": {"a": 10.774}, "sites": [["Cd", "8a", 0.125, 0.125, 0.125], ["Sc", "16d", 0.5, 0.5, 0.5], ["S", "32e", 0.2603, 0.2603, 0.2603]], "relaxed_in": "r²SCAN", "starting_structure": "a calculated one from the Materials Project"}, "notes_on_the_results": {"notes": ["Band gap (PBE0): 2.65 eV, direct, at Γ. r²SCAN's own gap is 1.36 eV, and direct."]}, "run_times": {"this_calculation": ["PBE0 single point (14 atoms, 4×4×4 k-mesh): 24 s on 16 vCPUs (Intel Xeon)."]}}